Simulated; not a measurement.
{"formula": "ThO2", "space_group": "Fm-3m", "property": "the elastic constants, and the bulk, shear and Young's moduli", "method": {"name": "small strains, starting from the crystal as relaxed in rev-vdW-DF2", "program": "VASP 6.6.1", "run_in": "rev-vdW-DF2", "as_run": ["VASP strained the relaxed crystal, in rev-vdW-DF2."], "in_general": "The cell is strained slightly along each independent direction, its atoms are relaxed, and the elastic constants are read from the stresses, in the ground state's own method and magnetic order. The moduli are Hill's means for a dense polycrystal at 0 K. They say how a perfect crystal gives at first, and nothing of when it yields or breaks. Our DFT code, VASP or ABINIT gives the forces and stresses, and our own scripts fit the constants to them. Outside our DFT code they also relax the atoms, and they correct VASP's stress for its cutoff."}, "notes": ["VASP strained the relaxed crystal, in rev-vdW-DF2."], "structure": {"cell": {"a": 5.599}, "sites": [["Th", "4a", 0, 0, 0], ["O", "8c", 0.25, 0.25, 0.25]], "relaxed_in": "rev-vdW-DF2", "starting_structure": "a measured one from the Crystallography Open Database"}, "values": {"bulk_modulus_in_GPa": 195, "shear_modulus_in_GPa": 92, "Young's_modulus_in_GPa": 237}, "notes_on_the_results": {"notes": ["Elastic constants in GPa (atoms relaxed under strains of about 1%): C₁₁ = 358, C₁₂ = 113, C₄₄ = 75.3.", "A polycrystal, by Hill's mean: bulk modulus 195 GPa, shear modulus 91.5 GPa, Young's modulus 237 GPa, Poisson's ratio 0.30."]}, "run_times": {"this_calculation": ["The learned potential PET-OMat, finite-difference Hessian to precondition DFT's relaxation, 2 runs (3 atoms): 8 to 9 s each on 4 vCPUs (Intel Xeon).", "VASP, rev-vdW-DF2 relaxation in a fixed cell for the elastic constants, 2 runs (3 atoms, 432 k-points, 2 steps): 40 to 43 s each on 16 vCPUs.", "Together these used 23 vCPU-minutes."]}}